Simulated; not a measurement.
{"formula": "CrAu14Sb", "space_group": "Amm2", "property": "Mössbauer parameters", "of": {"nucleus": "197Au"}, "method": {"name": "r²SCAN", "program": "dft", "known_error": "Those of linear gold(I) were 11 to 38% too small, and those of square-planar gold(III) up to 1.9 mm/s off, most of all where the measured one is near zero. These runs use the DFT code's usual PAW data, as the ground state did."}, "notes": ["The hyperfine field rests on the calculated magnetic order, leaves out its orbital and dipolar parts, which can be as large, and isn't given as a value. It has hardly been tested at this nucleus, and may be several times off.", "Spin–orbit coupling is left out, which can move the gradients at and beside Au and Sb. In our tests it moved some heavy elements' by next to nothing, and Bi's in Bi₂Se₃ by over half.", "The gradients are those of the magnetic state, whose order, uneven filling of the orbitals or slight distortion can give a site a gradient or an asymmetry that the structure's symmetry forbids.", "The remaining notes are on the crystal's structure and ground state.", "r²SCAN puts the magnetic metals Cr, Fe and Co too low in energy beside many of their compounds, so one that has been made can seem unstable, most of all where that element is among its competing phases.", "r²SCAN can give a metal moments that are too large, or that the real one lacks, and can choose the wrong order."], "caution": "Some of these results are doubtful; see the notes after them.", "structure": {"cell": {"a": 9.634, "b": 5.793, "c": 10.233}, "sites": [["Cr", "2a", 0, 0, 0], ["Au", "2b", 0.5, 0, 0.162], ["Au", "2b", 0.5, 0, 0.6639], ["Au", "4c", 0.2456, 0, 0.8313], ["Au", "4c", 0.256, 0, 0.3273], ["Au", "4d", 0, 0.2479, 0.2501], ["Au", "4e", 0.5, 0.2486, 0.9127], ["Au", "8f", 0.2513, 0.2467, 0.0792], ["Sb", "2a", 0, 0, 0.5005]], "relaxed_in": "r²SCAN", "starting_structure": "a calculated one from the Alexandria database"}, "values": {"sites": {"Au1": {"isomer_shift_mm_per_s": null, "quadrupole_splitting_mm_per_s": 0.11, "contact_hyperfine_field_T": null}, "Au2": {"isomer_shift_mm_per_s": null, "quadrupole_splitting_mm_per_s": 0.29, "Vzz_1e21_V_per_m2": 2.45, "asymmetry": 0.79, "Vzz_axis": "along a", "contact_hyperfine_field_T": null}, "Au3": {"isomer_shift_mm_per_s": null, "quadrupole_splitting_mm_per_s": 0.32, "Vzz_1e21_V_per_m2": 3.02, "asymmetry": 0.01, "Vzz_axis": "at 78° to its shortest bond (to Au)", "contact_hyperfine_field_T": null}, "Au4": {"isomer_shift_mm_per_s": null, "quadrupole_splitting_mm_per_s": 0.59, "Vzz_1e21_V_per_m2": 5.49, "asymmetry": 0.35, "Vzz_axis": "along its bonds to Au and Sb", "contact_hyperfine_field_T": null}, "Au5": {"isomer_shift_mm_per_s": null, "quadrupole_splitting_mm_per_s": 0.92, "Vzz_1e21_V_per_m2": 8.27, "asymmetry": 0.57, "Vzz_axis": "towards a neighbouring Sb", "contact_hyperfine_field_T": null}, "Au6": {"isomer_shift_mm_per_s": null, "quadrupole_splitting_mm_per_s": -0.14, "contact_hyperfine_field_T": null}, "Au7": {"isomer_shift_mm_per_s": null, "quadrupole_splitting_mm_per_s": 0.45, "Vzz_1e21_V_per_m2": 3.92, "asymmetry": 0.73, "Vzz_axis": "at 75° to its shortest bond (to Au)", "contact_hyperfine_field_T": null}}}, "ground_state": {"method": "r²SCAN", "program": "dft", "energy_above_hull_meV_per_atom": 51, "magnetic_order": "antiferromagnetic"}, "notes_on_the_results": {"notes": ["The parameters are for atoms at rest. Velocities are for the γ ray of 77.3 keV. The splitting has the sign of eQVzz, for the ground level's tabulated quadrupole moment Q of +547 mb (Stone, IAEA, INDC(NDS)-0833, 2021). A site's number counts its element's sites in the structure's order.", "At Au1 the isomer shift comes out as −0.78 mm/s.", "At Au1, a coarser mesh of k-points changes the quadrupole splitting by 0.03 mm/s.", "So its gradient, in 10²¹ V/m², isn't given as a value: Vzz = +1.01 along c and η = 0.61.", "At Au1 the calculation gives a contact hyperfine field of size 7.6 T.", "At Au2 the isomer shift comes out as −0.74 mm/s.", "At Au2 the calculation gives a contact hyperfine field of size 17.3 T.", "At Au3 the isomer shift comes out as −0.53 mm/s.", "At Au3, a coarser mesh of k-points changes the quadrupole splitting by 0.06 mm/s.", "At Au3 the calculation gives a contact hyperfine field of size 21.7 T.", "At Au4 the isomer shift comes out as −1.01 mm/s.", "At Au4, a coarser mesh of k-points changes the quadrupole splitting by 0.04 mm/s.", "At Au4 the calculation gives a contact hyperfine field of size 11.0 T.", "At Au5 the isomer shift comes out as +0.40 mm/s.", "At Au5, a coarser mesh of k-points changes the quadrupole splitting by 0.11 mm/s.", "At Au5 the calculation gives a contact hyperfine field of size 8.5 T.", "At Au6 the isomer shift comes out as −1.00 mm/s.", "At Au6, a coarser mesh of k-points changes the quadrupole splitting by 0.04 mm/s.", "So its gradient, in 10²¹ V/m², isn't given as a value: Vzz = −1.32 towards a neighbouring Au and η = 0.33.", "At Au6 the calculation gives a contact hyperfine field of size 2.4 T.", "At Au7 the isomer shift comes out as −0.28 mm/s.", "At Au7, a coarser mesh of k-points changes the quadrupole splitting by 0.05 mm/s.", "At Au7 the calculation gives a contact hyperfine field of size 22.6 T.", "By Löwdin's projections in the DFT code, Au4's d orbitals hold 9.77 electrons, and dxy + dx²−y² − (dxz + dyz)/2 − dz² is +0.01, with z along the axis of Vzz; Au5's d orbitals hold 9.73 electrons, and dxy + dx²−y² − (dxz + dyz)/2 − dz² is +0.04, with z along the axis of Vzz; Au7's d orbitals hold 9.76 electrons, and dxy + dx²−y² − (dxz + dyz)/2 − dz² is +0.02, with z along the axis of Vzz. These counts move charge from anions to cations, so they compare only between sites with like neighbours, and to about 0.03 electron. A positive imbalance makes Vzz more positive, but uneven p orbitals, which aren't counted, often outweigh it.", "The isomer shift is against a source in Pt, from the density at the nucleus by a straight line that is fitted to the measured shifts of 12 sites. It misses those by nearly a fifth of their range, so the shift isn't given as a value."]}, "run_times": {"this_property": ["r²SCAN single point with electric field gradients (32 atoms, 200 k-points, spin-polarised): 11 min on 16 vCPUs (Intel Xeon).", "r²SCAN single point with electric field gradients on a coarser k-mesh as a check (32 atoms, 90 k-points, spin-polarised): 2.1 min on 16 vCPUs (Intel Xeon).", "r²SCAN single point (32 atoms, 240 k-points, spin-polarised): 53 min on 16 vCPUs (Intel Xeon).", "Together these used 17 vCPU-hours."]}}